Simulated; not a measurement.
{"formula": "CsMn3O6", "space_group": "C2", "property": "altermagnetism and spin splitting", "method": {"name": "r²SCAN+U (U = 1.7 eV on Mn)", "program": "dft", "known_error": "Its classing of a given order agreed with a second analysis for all 137 antiferromagnets in our tests, so it is as sure as the calculated order and structure."}, "notes": ["The remaining notes are on the crystal's structure and ground state.", "In our tests on oxides, the gap in r²SCAN with a U missed measured ones by 0.5 eV on average, and was about as often too wide as too narrow.", "r²SCAN+U can choose the wrong magnetic order, or give one to a crystal that really has none."], "structure": {"cell": {"a": 5.131, "b": 8.567, "c": 7.266, "beta": 102.57}, "sites": [["Cs", "2a", 0, 0, 0], ["Mn", "2b", 0, 0.1693, 0.5], ["Mn", "2b", 0, 0.5039, 0.5], ["Mn", "2b", 0, 0.8331, 0.5], ["O", "4c", 0.1765, 0.6686, 0.6478], ["O", "4c", 0.2141, 0.3374, 0.6342], ["O", "4c", 0.2135, 1, 0.6337]], "relaxed_in": "r²SCAN+U (U = 1.7 eV on Mn)", "starting_structure": "a guess, made by putting other elements into another crystal's structure, and relaxing or resizing it with learned potentials"}, "values": {"is_altermagnet": false, "largest_spin_moment_within_a_sphere_μB": 3.36}, "ground_state": {"method": "r²SCAN+U", "program": "dft", "energy_above_hull_meV_per_atom": 0, "magnetic_order": "antiferromagnetic"}, "notes_on_the_results": {"notes": ["In the calculated order, spins are parallel out to 2.82 Å, and opposed in all of the Mn1–Mn2 pairs at 2.87 Å and in all of the Mn1–Mn3 pairs at 2.88 Å. An element's sites are numbered as they come in the structure. The real crystal's pattern can be another.", "It isn't an altermagnet, since a translation takes one spin's atoms to the other's, which makes the two spins' bands the same at every k-point. None of the orders that were searched is one."]}}